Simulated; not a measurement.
{"formula": "Ba3Sr4(BO3)3F5", "space_group": "P6_3mc", "property": "relaxed structure and formation energy", "method": {"name": "r²SCAN", "program": "dft", "known_error": "On oxides and halides in our tests, it missed measured formation enthalpies by 0.07 eV per atom and volumes by 1% on average. Its competing phases and elements may have used any of our builds. Put on one zero, their energies agreed within 0.13 meV per atom in nine of ten, but about one magnetic run in fifty ended in another state."}, "notes": ["The hull is built from a list of measured and predicted phases of these elements, in the same method. Most of those were relaxed by a learned potential and then loosely by DFT, which in a few left the potential's cell as it was.", "A label such as Sr1 counts that element's sites, in the structure's order.", "Our list of phases has no other structure of this formula, so none was compared.", "The gap in r²SCAN is typically 20 to 30% too narrow, by our tests."], "caution": "Some of these results are doubtful; see the notes after them.", "values": {"formation_energy_eV_per_atom": -3.432, "energy_above_hull_meV_per_atom": 0, "cohesive_energy_eV_per_atom": 6.01, "band_gap_eV": 5.05, "gap_is_direct": false, "least_direct_gap_eV": 5.06, "density_g_per_cm3": 4.88, "volume_Å3_per_atom": 14.65, "magnetic_order": "none", "dimensions_of_bonding": 3, "is_polar": true, "nearest_neighbours_Å": {"B–O": 1.38, "Sr–F": 2.4, "Ba–O": 2.69, "Ba–F": 2.71}, "neighbours": {"Ba": "7 O at 2.69 to 3.01 Å and 3 F (1 at 2.71 and 2 at 3.10 Å)", "Sr1": "4 F (3 at 2.40 and 1 at 2.46 Å) and 6 O at 2.85 Å", "Sr2": "3 F (1 at 2.42, 1 at 2.44 and 1 at 2.50 Å) and 6 O (2 at 2.52, 2 at 2.70 and 2 at 2.85 Å)", "B": "3 O at 1.38 Å", "O1": "1 B at 1.38 Å, 3 Ba (1 at 2.69 and 2 at 3.01 Å) and 2 Sr at 2.85 Å", "O2": "1 B at 1.38 Å, 3 Sr (1 at 2.52, 1 at 2.70 and 1 at 2.85 Å) and 2 Ba at 2.88 and 2.92 Å", "F1": "3 Ba at 2.71 Å", "F2": "4 Sr (1 at 2.46 and 3 at 2.50 Å)", "F3": "3 Sr (1 at 2.40, 1 at 2.42 and 1 at 2.44 Å) and 2 Ba at 3.10 Å"}, "shortest_distances_of_other_pairs_Å": {"Sr–B": 3.0, "Ba–B": 3.19, "Sr–Sr": 3.77, "Ba–Sr": 3.84}, "lowest_mixture_of_other_formulas": [{"formula": "Sr3(BO3)2", "space_group": "R-3c", "share_of_atoms": 0.611, "formation_energy_eV_per_atom": -3.097, "structure_is_from": "the Materials Project"}, {"formula": "BaF2", "space_group": "Fm-3m", "share_of_atoms": 0.306, "formation_energy_eV_per_atom": -4.183, "structure_is_from": "the Materials Project"}, {"formula": "Ba5(BO3)3F", "space_group": "Pnma", "share_of_atoms": 0.083, "formation_energy_eV_per_atom": -3.139}], "energy_above_that_mixture_meV_per_atom": 0}, "measured": ["The calculation began from the structure of COD 4509252 (doi:10.1021/cg801124z).", "Measured: density 4.814 g/cm³ (calculated from X-ray cell, X-ray diffraction).", "Measured: volume 14.86 Å³/atom (293 K, diffraction)."], "structure": {"cell": {"a": 10.732, "c": 7.048}, "sites": [["Ba", "6c", 0.1409, 0.8591, 0], ["Sr", "2b", "1/3", "2/3", 0.2306], ["Sr", "6c", 0.4642, 0.5358, 0.6581], ["B", "6c", 0.1889, 0.8111, 0.4383], ["O", "6c", 0.1657, 0.8343, 0.6241], ["O", "12d", 0.0906, 0.402, 0.3444], ["F", "2a", 0, 0, 0.3993], ["F", "2b", "1/3", "2/3", 0.579], ["F", "6c", 0.4223, 0.5777, -0.0169]], "relaxed_in": "r²SCAN", "before_relaxation": {"source": "a measured one from the Crystallography Open Database", "space_group": "P6_3mc", "cell": {"a": 10.895, "c": 6.938}, "sites": [["Ba", "6c", 0.1356, 0.8644, 0], ["Sr", "2b", "1/3", "2/3", 0.2602], ["Sr", "6c", 0.4722, 0.5278, 0.6532], ["B", "6c", 0.1869, 0.8131, 0.4374], ["O", "6c", 0.1496, 0.8504, 0.6174], ["O", "12d", 0.095, 0.4061, 0.3489], ["F", "2a", 0, 0, 0.3279], ["F", "2b", "1/3", "2/3", 0.6627], ["F", "6c", 0.4149, 0.5851, 0.0035]]}}, "notes_on_the_results": {"notes": ["DFT reaches this structure both by itself and after a learned potential has taken the relaxation's first steps. No distortion of lower symmetry was looked for, except any that an order of spins or orbitals brings, so the crystal may be unstable against one.", "The crystal's relaxation moved far from the starting structure.", "Through its 7 O and 3 F, Ba shares faces with 5 Sr, edges with 6 Ba and 3 B, and corners with 2 Ba, 6 Sr and 1 B. Through its 6 O and 4 F, Sr1 shares faces with 3 Ba and 6 Sr, edges with 3 B, and corners with 6 Ba and 3 Sr. Through its 6 O and 3 F, Sr2 shares faces with 4 Ba and 4 Sr, edges with 2 Sr and 2 B, and corners with 4 Ba, 1 Sr and 2 B. Through its 3 O, B shares edges with 3 Ba and 3 Sr, and corners with 1 Ba and 2 Sr.", "The formation energy is relative to bcc Ba, fcc Sr (ferromagnetic in r²SCAN, unlike the real metal; the moments lower that metal by about 8 meV per Sr atom), α-rhombohedral B, O₂ molecules and F₂ molecules.", "The relaxed crystal is itself among the listed phases, one from the Materials Project, and the Materials Project or the COD lists a sample in its space group.", "No moments survive from a start with parallel spins.", "The band gap is indirect, from M to Γ. The least direct gap lies at Γ."]}, "run_times": {"relaxation_and_ground_state": ["The learned potential PET-MAD, first guess at the structure, which DFT may not use (48 atoms): 27 s on 4 vCPUs (AMD EPYC).", "r²SCAN single point, 3 runs (48 atoms): from 42 s (36 k-points, spin-polarised) to 53 s (96 k-points) on 16 vCPUs (AMD EPYC), summing to 2.3 min.", "r²SCAN relaxation, 2 runs (48 atoms): 21 s (12 k-points, 9 steps) and 33 s (36 k-points, 5 steps) on 16 vCPUs (AMD EPYC).", "r²SCAN single point with band energies, 2 runs (48 atoms, 36 k-points): 36 s (bands at 8 k-points) and 43 s (bands at 24 k-points) on 16 vCPUs (AMD EPYC).", "Together these used 75 vCPU-minutes."]}}